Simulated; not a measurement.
{"formula": "BiCuPtS3", "space_group": "P2_12_12_1", "property": "effective masses", "method": {"name": "r²SCAN without spin–orbit coupling or phonons, as the bare bands' conductivity masses, averaged over each edge's carriers at 300 K", "program": "The DFT code and BoltzTraP2 26.3.1", "known_error": "Without spin–orbit coupling, masses in compounds of Tl, Pb, Bi, Po or At can be far off, and in our tests on two lead chalcogenides were about four times the measured ones or more."}, "notes": ["A carrier's mass is the harmonic mean over directions.", "The distance to the next band is the least at one k-point, among the states within 0.1 eV of the edge.", "Spin–orbit coupling on its heavy atoms can change the masses markedly.", "Coordinates of k are in the reciprocal axes of the conventional cell.", "The remaining notes are on the crystal's structure and ground state.", "The ground state's band edges weren't searched for again with spin–orbit coupling, so its gap with that may be too wide. The ground state's two gaps alone don't show whether spin–orbit coupling has inverted the bands.", "r²SCAN puts Cu's and Ag's filled d levels too high, so such a compound's gap is typically 0.6 to 1.1 eV too narrow, and can close.", "With spin–orbit coupling a gap in r²SCAN is usually too narrow, unless the bands are inverted, so it needn't be nearer the real one than the gap without."], "structure": {"cell": {"a": 4.951, "b": 7.755, "c": 12.642}, "sites": [["Bi", "4a", 0.0901, 0.1191, 0.1307], ["Cu", "4a", 0.0226, 0.119, 0.4389], ["Pt", "4a", 0.0049, 0.6324, 0.7496], ["S", "4a", 0.2342, 0.6357, 0.9127], ["S", "4a", 0.2392, 0.1266, 0.9109], ["S", "4a", 0.2379, 0.3809, 0.704]], "relaxed_in": "r²SCAN", "starting_structure": "a calculated one from the Materials Project"}, "values": {"electron_mass_mₑ": 0.53, "electron_masses_by_direction_mₑ": {"along c": 0.39, "along b": 0.47, "along a": 1.0}, "electron_density_of_states_mass_mₑ": 0.83, "effective_density_of_conduction_states_at_300_K_per_cm3": 1.9e+19, "conduction_bottom_at": "near k = (0.29, 0, 0)", "distance_to_the_next_conduction_band_eV": 0.0, "hole_mass_mₑ": 1.1, "hole_masses_by_direction_mₑ": {"along b": 0.58, "along c": 1.4, "along a": 3.5}, "hole_density_of_states_mass_mₑ": 1.5, "effective_density_of_valence_states_at_300_K_per_cm3": 4.6e+19, "valence_top_at": "Γ", "distance_to_the_next_valence_band_eV": 0.02}, "ground_state": {"method": "r²SCAN", "program": "dft", "energy_above_hull_meV_per_atom": 0, "magnetic_order": "none"}, "run_times": {"this_property": ["r²SCAN single point with band energies, 6 runs (24 atoms, 48 k-points): from 25 s (bands at 32 k-points) to 1.8 min (bands at 320 k-points) on 16 vCPUs (AMD EPYC), summing to 7.1 min.", "BoltzTraP2, band interpolation and Boltzmann transport (24 atoms, 8 bands, 677 irreducible k-points): 10 s on 4 vCPUs (AMD EPYC).", "Together these used 1.9 vCPU-hours."]}}